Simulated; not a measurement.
{"formula": "PbCuP2O7", "space_group": "P2_1/c", "property": "electric field gradients and quadrupole couplings", "method": {"name": "r²SCAN+U (U = 3 eV on Cu)", "program": "dft", "known_error": "In our tests on 74 crystals, none a known magnet or with a U, 83 quadrupole couplings lay typically 10% from the measured ones, but small ones can be far off, and in four salts with nearly degenerate d orbitals Fe's Mössbauer splittings were mostly 1.6 to 3 times too large."}, "notes": ["The gradients are for atoms at rest. Vzz is the tensor's principal value of largest size. A coupling is the size of eQVzz/h, for the isotope's tabulated quadrupole moment Q (Stone, IAEA, INDC(NDS)-0833, 2021). A site's number counts its element's sites in the structure's order.", "Spin–orbit coupling is left out, which can move the gradients at and beside Pb. In our tests it moved some heavy elements' by next to nothing, and Bi's in Bi₂Se₃ by over half.", "We haven't compared a gradient at Pb with measurement, so the known error doesn't cover it.", "The gradients are those of the magnetic state, whose order, uneven filling of the orbitals or slight distortion can give a site a gradient or an asymmetry that the structure's symmetry forbids. Where it makes a site's atoms differ, the largest is given. An NQR line leaves out the hyperfine field of that order, which would split it.", "The remaining notes are on the crystal's structure and ground state.", "In our tests on ten oxides and oxychlorides of divalent Cu, the gap in r²SCAN with a U missed measured ones by 0.4 eV on average, and was from 1.0 too narrow to 0.4 too wide.", "r²SCAN+U can choose the wrong magnetic order, or give one to a crystal that really has none.", "Where Cu is beyond divalent, the gap and the moments can be false: r²SCAN with a U gave both to LaCuO₃, whose films are paramagnetic metals (Wang et al., arXiv:2504.07369, 2025)."], "caution": "Some of these results are doubtful; see the notes after them.", "values": {"sites": {"Pb": {"Vzz_1e21_V_per_m2": -10.5, "asymmetry": 0.24}, "Cu": {"Vzz_1e21_V_per_m2": -18.5, "asymmetry": 0.06, "Vzz_axis": "at 78° to its shortest bond (to O)", "isotope": "63Cu", "quadrupole_coupling_size_MHz": 98.6, "highest_NQR_line_MHz": 49.4}, "P1": {"Vzz_1e21_V_per_m2": 5.57, "asymmetry": 0.39}, "P2": {"Vzz_1e21_V_per_m2": 4.25, "asymmetry": 0.33}, "O1": {"Vzz_1e21_V_per_m2": 8.19, "asymmetry": 0.27, "isotope": "17O", "quadrupole_coupling_size_MHz": 5.07, "highest_NQR_line_MHz": 1.5}, "O2": {"Vzz_1e21_V_per_m2": 7.82, "asymmetry": 0.42, "isotope": "17O", "quadrupole_coupling_size_MHz": 4.84, "highest_NQR_line_MHz": 1.41}, "O3": {"Vzz_1e21_V_per_m2": 9.06, "asymmetry": 0.6, "isotope": "17O", "quadrupole_coupling_size_MHz": 5.61, "highest_NQR_line_MHz": 1.59}, "O4": {"Vzz_1e21_V_per_m2": 13.2, "asymmetry": 0.48, "isotope": "17O", "quadrupole_coupling_size_MHz": 8.18, "highest_NQR_line_MHz": 2.36}, "O5": {"Vzz_1e21_V_per_m2": 8.01, "asymmetry": 0.7, "isotope": "17O", "quadrupole_coupling_size_MHz": 4.96, "highest_NQR_line_MHz": 1.38}, "O6": {"Vzz_1e21_V_per_m2": 9.19, "asymmetry": 0.83, "isotope": "17O", "quadrupole_coupling_size_MHz": 5.69, "highest_NQR_line_MHz": 1.55}, "O7": {"Vzz_1e21_V_per_m2": 9.62, "asymmetry": 0.54, "isotope": "17O", "quadrupole_coupling_size_MHz": 5.96, "highest_NQR_line_MHz": 1.7}}}, "structure": {"cell": {"a": 5.414, "b": 8.211, "c": 13.664, "beta": 112.82}, "sites": [["Pb", "4e", 0.0104, 0.1689, 0.2221], ["Cu", "4e", 0.3196, 0.6428, 0.6128], ["P", "4e", 0.333, 0.1956, 0.0127], ["P", "4e", 0.4056, 0.0358, 0.6604], ["O", "4e", 0.1129, 0.1819, 0.9036], ["O", "4e", 0.1715, 0.0591, 0.6935], ["O", "4e", 0.2799, 0.0957, 0.0977], ["O", "4e", 0.328, 0.1159, 0.546], ["O", "4e", 0.3395, 0.621, 0.7634], ["O", "4e", 0.3826, 0.6635, 0.4814], ["O", "4e", 0.474, 0.6411, 0.1507]], "relaxed_in": "r²SCAN+U (U = 3 eV on Cu)", "starting_structure": "a calculated one from the Materials Project"}, "ground_state": {"method": "r²SCAN+U", "program": "dft", "energy_above_hull_meV_per_atom": 0, "magnetic_order": "antiferromagnetic", "kind_of_order_is_decided_in_this_method": false}, "notes_on_the_results": {"notes": ["Among the atoms of Cu, Vzz lies along 2 different directions.", "By Löwdin's projections, Cu's d orbitals hold 9.22 electrons, and dxy + dx²−y² − (dxz + dyz)/2 − dz² is −0.71, with z along the axis of Vzz. These counts move charge from anions to cations, so they compare only between sites with like neighbours, and to about 0.03 electron. A positive imbalance makes Vzz more positive, but uneven p orbitals, which aren't counted, often outweigh it.", "Where the asymmetry is near 1, Vzz's sign and axis say little.", "The remaining notes are on the crystal's structure and ground state.", "The magnetic order is undecided, since the lowest states are too close to rank with confidence.", "The gap depends on the order: in r²SCAN+U and on the same k-points, another state, with a net moment of 0.5 μB per formula unit, has a gap that is 0.06 eV narrower.", "The electrons with a U may settle in several states, and this is the lowest that a search found in this cell."]}, "run_times": {"this_property": ["r²SCAN+U single point with electric field gradients (44 atoms, 72 k-points, spin-polarised): 88 s on 16 vCPUs (AMD EPYC).", "r²SCAN+U single point (44 atoms, 72 k-points, spin-polarised): 70 s on 16 vCPUs (AMD EPYC).", "Together these used 42 vCPU-minutes."]}}